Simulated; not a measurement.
{"formula": "TiNi2Si3", "space_group": "I4/mmm", "property": "orbital make-up of the electronic states", "method": {"name": "r²SCAN, with Löwdin's projections of the states", "program": "our DFT code", "known_error": "In our tests on 61 crystals, our DFT code and VASP agreed within 0.05 eV on a centre and 1 point on a share nine times in ten, but another choice of orbitals often changes a share by 10 to 60% of itself, and typically moves a centre by 0.1 eV, or by 0.3 for an early metal's d and 0.7 for a metal's p."}, "notes": ["Our DFT code projects the states on free atoms' orbitals, made orthogonal by Löwdin's method, and our own script averages over energy, so counts and shares are approximate.", "A shell's centre is the mean energy of the middle 80% of its filled states, over all its element's atoms, and its marks are the means around their 10% and 90% points. Its count includes its share of the bonds, so a formally empty shell has one too.", "Energies are from the Fermi level, and states are counted down to −12 eV, or −17 for Ti 3d and Si 3p. A shell may have gaps between its marks, so its centre is a mean and needn't be a level. Weight in a distant band can pull a mark far out, and the centre too.", "Densities of states are of both spins, and are converged to about 5%, except beside narrow peaks and in dips. Those at the Fermi level are averaged over about 0.1 eV, so beside a steep edge they take in its tail.", "The rest of the states lies in shells that aren't named, such as most elements' outer s, or in no orbital, as between the atoms. Most metals' empty p shells aren't projected on, so their neighbours' counts and shares take in part of that weight."], "values": {"filled_shells": {"Ti 3d": {"electrons_per_atom": 2.9, "centre_eV": -1.97, "lower_mark_eV": -5.7, "upper_mark_eV": -0.3}, "Ni 3d": {"electrons_per_atom": 8.9, "centre_eV": -3.02, "lower_mark_eV": -4.9, "upper_mark_eV": -1.4}, "Si 3p": {"electrons_per_atom": 3.0, "centre_eV": -4.46, "lower_mark_eV": -8.9, "upper_mark_eV": -1.3}}, "states_at_the_fermi_level_per_eV_per_atom": 0.4, "mean_states_per_eV_per_atom_in_ranges_from_the_fermi_level": {"−1.5 to 0 eV": 0.51, "−0.3 to 0 eV": 0.45, "0 to 0.3 eV": 0.43, "0 to 1.5 eV": 0.51}, "shares_at_the_fermi_level_percent": {"Ti 3d": 38, "Ni 3d": 36, "Si 3p": 18, "the rest": 7}, "states_at_the_fermi_level_per_eV_per_atom_of_its_element": {"Ti 3d": 0.92, "Ni 3d": 0.43, "Si 3p": 0.15}}, "structure": {"cell": {"a": 3.711, "c": 23.155}, "sites": [["Ti", "4e", 0, 0, 0.1494], ["Ni", "4d", 0, 0.5, 0.25], ["Ni", "4e", 0, 0, 0.3992], ["Si", "4e", 0, 0, 0.3055], ["Si", "8g", 0, 0.5, 0.0509]], "relaxed_in": "r²SCAN", "starting_structure": "a calculated one from the Alexandria database"}, "ground_state": {"method": "r²SCAN", "program": "our DFT code", "energy_above_hull_meV_per_atom": 82, "magnetic_order": "none"}, "notes_on_the_results": {"notes": ["Within 1.5 eV of the Fermi level the density of states, per eV and atom and averaged over about 0.1 eV, is highest (0.86) at the lower end of that range. Within 1.5 eV of the Fermi level it is lowest (0.30) at +0.55 eV."]}, "run_times": {"this_property": ["Our DFT code, r²SCAN single point with density of states (12 atoms, 10×10×10 k-mesh, 18×18×18 k-mesh for the density of states): 28 s on 16 vCPUs (AMD EPYC)."]}}